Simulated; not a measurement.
{"formula": "RuP3O9", "space_group": "P-1", "property": "refractive index and optical absorption", "method": {"name": "r²SCAN by independent particles, moved to HSE06's gap, without excitons, local fields, phonons or spin–orbit coupling", "program": "dft", "known_error": "We have no test on magnets, and in our tests on 54 other crystals with direct gaps over 1.2 eV, it missed the refractive index measured below the gap by 3% on average."}, "notes": ["The onsets share the error of HSE06's gap. In our one test on a magnet of a 4d or 5d metal HSE06's gap was about 2 eV wider than the measured one, and in 44 magnetic insulators of 3d metals it missed by 0.7 eV on average.", "Coordinates of k are in the reciprocal axes of the conventional cell.", "The remaining notes are on the crystal's structure and ground state.", "r²SCAN can choose the wrong magnetic order, or give one to a crystal that really has none."], "caution": "Some of these results are doubtful; see the notes after them.", "structure": {"cell": {"a": 5.05, "b": 7.043, "c": 10.4, "alpha": 98.76, "beta": 92.14, "gamma": 91.88}, "sites": [["Ru", "1a", 0, 0, 0], ["Ru", "1g", 0, 0.5, 0.5], ["P", "2i", 0.2417, 0.3066, 0.2314], ["P", "2i", 0.473, 0.049, 0.8211], ["P", "2i", 0.4978, 0.3366, 0.6417], ["O", "2i", 0.0904, 0.2949, 0.3513], ["O", "2i", 0.0898, 0.2639, 0.1032], ["O", "2i", 0.1838, 0.0759, 0.8443], ["O", "2i", 0.2044, 0.362, 0.627], ["O", "2i", 0.3341, 0.877, 0.0696], ["O", "2i", 0.3393, 0.6625, 0.4746], ["O", "2i", 0.3833, 0.512, 0.2371], ["O", "2i", 0.4613, 0.86, 0.3057], ["O", "2i", 0.4887, 0.1717, 0.2321]], "relaxed_in": "r²SCAN", "starting_structure": "a calculated one from the Materials Project"}, "values": {"refractive_index_at_long_wavelengths": 1.64, "electronic_permittivity": 2.7, "refractive_index_at_589_nm": 1.67, "refractive_index_at_589_nm_by_polarisation": {"at 8° from b": 1.62, "at 25° from a": 1.68, "at 28° from c": 1.7}, "birefringence_at_long_wavelengths": 0.072, "birefringence_at_589_nm": 0.085, "abbe_number": null, "onset_of_direct_absorption_at_1_per_μm_eV": 2.83, "onset_above_band_gap_eV": 0.26, "onset_of_direct_absorption_at_10_per_μm_eV": 3.8, "direct_absorption_at_589_nm_per_μm": 0, "efficiency_of_an_ideal_solar_cell_0.5_μm_thick_by_direct_absorption_percent": 3.9}, "ground_state": {"method": "r²SCAN", "program": "dft", "energy_above_hull_meV_per_atom": 0, "magnetic_order": "ferrimagnetic"}, "notes_on_the_results": {"notes": ["Every transition is moved up by 1.73 eV, which makes the least direct gap 2.64 eV, as in HSE06. The band gap in HSE06 is 2.57 eV, and without phonons nothing is absorbed between the two.", "The transition across r²SCAN's least direct gap, at a point near k = (−0.51, 0.34, 0.25), is forbidden or nearly so: its Kane energy 2|p|²/m is under 0.01 eV. No transition at that point up to 3.0 eV higher has a mean Kane energy of 1 eV.", "Some polarisation reaches 1 per μm at 2.65 eV, and each has done so by 4.34 eV. But they don't all reach it at once until 5.59 eV.", "Up to 10 eV, the mean ε₂, smoothed, has peaks of 0.34 at 3.8 eV, 0.26 at 4.8 eV, 0.96 at 5.7 eV and 2.5 at 8.0 eV.", "The mean index rises by 0.0277 from 656 to 486 nm, for an Abbe number of 24.2, which doesn't count, since the crystal absorbs at or near those wavelengths.", "Sunlight (AM1.5G) offers 5.4 mA/cm² above the band gap of 2.57 eV, of which a film 500 nm thick on a mirror, with no reflection at its front, absorbs 1.9. With only the radiative loss of a perfect absorber with that gap, a film's efficiency would be 3.9%. That is as uncertain as the absorption near the edge.", "The shift exceeds the gap that it corrects, so the strength of the absorption near the edge is uncertain. Where that absorption is strong, the index is uncertain too, even at long wavelengths. In a magnet one shift for all transitions is crude, and those within an ion's own shell, which colour many such crystals, are missing.", "The remaining notes are on the crystal's structure and ground state.", "Its opposed Ru moments are equal, as in an antiferromagnet, and it counts as ferrimagnetic only because no symmetry relates their sites.", "Without a U, the gap in r²SCAN of a compound with moments on an open d shell can be several times too narrow.", "The ground state leaves out spin–orbit coupling, which is strong on Ru, and can change or remove the moments, and with them the order and any gap."]}, "run_times": {"this_property": ["HSE06 single point with band energies (26 atoms, 24 k-points, bands at 5 k-points, spin-polarised): 5.7 min on 16 vCPUs (AMD EPYC).", "r²SCAN single point with independent-particle optics, 2 runs (26 atoms, 128 k-points, spin-polarised): 66 s (1 k-point for the optics, 44 empty bands) and 16 min (88 empty bands) on 16 vCPUs (AMD EPYC).", "Together these used 6.1 vCPU-hours."]}}